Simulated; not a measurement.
{"formula": "La2MnNi3P4", "space_group": "P-4m2", "property": "plasma frequency and Fermi velocity", "method": {"name": "r²SCAN", "program": "The DFT code and BoltzTraP2 26.3.1", "known_error": "In our tests on 28 metals, its plasma frequencies missed the measured ones by 13% in the median and were mostly too high, most of all in the magnets Fe and FeSn, at 1.7 and 2.6 times the measured."}, "notes": ["BoltzTraP2 interpolated the bands from 1183 irreducible k-points. The sums over the Fermi surface are at 300 K, without spin–orbit coupling. The plasma frequency is Drude's, unscreened. All electrons are taken to have one mean free path λ, which isn't calculated. Correlations that make electrons heavier are left out.", "These are the figures of the magnetic order that is given, and can change much with that order.", "The remaining notes are on the crystal's structure and ground state.", "r²SCAN can give a metal moments that are too large, or that the real one lacks, and can choose the wrong order."], "values": {"plasma_frequency_eV": 2.38, "rms_fermi_velocity_1e5_m_per_s": 3.15, "resistivity_times_mean_free_path_1e-16_ohm_m2": 31.3, "lowest_plasma_frequency_eV": 1.68, "highest_plasma_frequency_eV": 2.66, "resistivity_times_mean_free_path_along_best_axis_1e-16_ohm_m2": 26.8, "resistivity_times_mean_free_path_along_worst_axis_1e-16_ohm_m2": 46.7}, "structure": {"cell": {"a": 4.119, "c": 9.434}, "sites": [["La", "2g", 0, 0.5, 0.26], ["Mn", "1a", 0, 0, 0], ["Ni", "1b", 0.5, 0.5, 0], ["Ni", "2g", 0, 0.5, 0.6042], ["P", "1c", 0.5, 0.5, 0.5], ["P", "1d", 0, 0, 0.5], ["P", "2g", 0, 0.5, 0.864]], "relaxed_in": "r²SCAN", "starting_structure": "a calculated one from the Alexandria database"}, "ground_state": {"method": "r²SCAN", "program": "dft", "energy_above_hull_meV_per_atom": 38, "magnetic_order": "antiferromagnetic"}, "notes_on_the_results": {"notes": ["The plasma frequency is 2.66 eV in the ab plane and 1.68 along c, with a root mean square of 2.38. On their own k-mesh, these sums have 0.35 states per eV and atom at the Fermi level.", "The resistivity times λ is 26.8 × 10⁻¹⁶ Ω m² in the ab plane and 46.7 along c, with a harmonic mean of 31.3."]}, "run_times": {"this_property": ["r²SCAN single point with band energies, 12 runs (20 atoms, 288 k-points, spin-polarised): from 45 s (bands at 30 k-points) to 3.4 min (bands at 320 k-points) on 16 vCPUs (AMD EPYC), summing to 27 min.", "BoltzTraP2, band interpolation and Boltzmann transport, 5 runs (20 atoms, 16 bands): from 3 s (30 irreducible k-points) to 16 s (1,183 irreducible k-points) on 4 vCPUs (AMD EPYC), summing to 33 s.", "Together these used 7.3 vCPU-hours."]}}